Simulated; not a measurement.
{"formula": "Rb2Ag2NpS4", "space_group": "C2/m", "property": "magnetic ground state among collinear orders", "method": {"name": "r²SCAN+rVV10", "program": "dft", "known_error": "On compounds of Ce, Yb and the actinides in our tests, it told rightly whether a magnet has a net moment or is an antiferromagnet in 29 of 41, and gave moments to 30 of 43 that have no magnetic order."}, "notes": ["The moments are spins alone, and a site's is that within a sphere whose radius is about 0.4 of its atom's shortest bond.", "A label such as S1 counts that element's sites, in the structure's order.", "The values with spin–orbit coupling rest on a further run, with no atom moved and the spins started along c. All the others leave it out. A small change in an actinide's spin doesn't show that the coupling matters little.", "A partly filled 5f shell has several states in r²SCAN, and a calculation can end in one that is up to 0.1 eV per atom above the lowest, with another gap and another ranking of the magnetic orders.", "The moments on neptunium are the spins alone, without the orbital moment, which opposes the spin and is usually as large or larger. The real moments on neptunium, and their order, may be quite different, or they may vanish.", "The fillings of the 5f orbitals in these states weren't compared, so some of the difference between them may not be a coupling of the spins.", "r²SCAN puts the filled 5f levels of neptunium too high and the empty ones too low, so the real gap may be much wider than r²SCAN's."], "caution": "Some of these results are doubtful; see the notes after them.", "values": {"magnetic_order": "antiferromagnetic", "kind_of_order_is_decided_in_this_method": true, "net_moment_μB_per_formula_unit": 0.0, "site_moments_μB": {"Np": [2.98, -2.98], "S1": [0.05, -0.05]}, "with_spin_orbit": {"sizes_of_spin_moments_μB": {"Np": 2.81}}, "without_it_on_the_same_k_points": {"sizes_of_spin_moments_μB": {"Np": 2.98}}, "list_of_orders": [{"order": "the ground state's order (spins opposed in all of the Np–Np pairs at 4.10 Å, half at 7.72 Å and all at 7.84 Å)", "energy_meV_per_magnetic_atom": -101}, {"order": "spins opposed in all of the Np–Np pairs at 4.10 Å, half at 7.72 Å and none at 7.84 Å", "energy_meV_per_magnetic_atom": -101}, {"order": "parallel spins", "energy_meV_per_magnetic_atom": 0}, {"order": "spins opposed in none of the Np–Np pairs at 4.10 Å, none at 7.72 Å and all at 7.84 Å", "energy_meV_per_magnetic_atom": 0.3}]}, "structure": {"cell": {"a": 14.947, "b": 4.109, "c": 7.815, "beta": 109.94}, "sites": [["Rb", "4i", 0.1352, 0, 0.5671], ["Ag", "4i", 0.3195, 0, 0.0191], ["Np", "2a", 0, 0, 0], ["S", "4i", 0.1901, 0, 0.1865], ["S", "4i", 0.4892, 0, 0.2299]], "relaxed_in": "r²SCAN+rVV10", "starting_structure": "a calculated one from the Alexandria database"}, "ground_state": {"method": "r²SCAN+rVV10", "program": "dft", "energy_above_hull_meV_per_atom": 0}, "notes_on_the_results": {"notes": ["By their coarse meshes of k-points, the list's energies can be several meV off.", "Spins are opposed in all of the Np–Np pairs at 4.11 Å. The spins form alternating (1 1 −1) layers, 3.6 Å apart.", "This is the lowest state found from seven collinear starts. The list's distances and energies, per Np, are from rougher runs with fewer k-points, on the structure relaxed from parallel spins. With the two compared states relaxed and with the full k-points, this state lies 105 meV per Np below parallel spins. The list leaves out further states, from +1.0 up."]}}